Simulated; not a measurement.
{"formula": "La2Pd4AuSi3", "space_group": "P-4m2", "property": "plasma frequency and Fermi velocity", "method": {"name": "r²SCAN", "program": "The DFT code and BoltzTraP2 26.3.1", "known_error": "In our tests on 28 metals, its plasma frequencies missed the measured ones by 13% in the median and were mostly too high, most of all in the magnets Fe and FeSn, at 1.7 and 2.6 times the measured."}, "notes": ["BoltzTraP2 interpolated the bands from 276 irreducible k-points. The sums over the Fermi surface are at 300 K, without spin–orbit coupling. The plasma frequency is Drude's, unscreened. All electrons are taken to have one mean free path λ, which isn't calculated. Correlations that make electrons heavier are left out."], "values": {"plasma_frequency_eV": 4.38, "rms_fermi_velocity_1e5_m_per_s": 5.07, "resistivity_times_mean_free_path_1e-16_ohm_m2": 14.0, "lowest_plasma_frequency_eV": 3.18, "highest_plasma_frequency_eV": 4.87, "resistivity_times_mean_free_path_along_best_axis_1e-16_ohm_m2": 11.5, "resistivity_times_mean_free_path_along_worst_axis_1e-16_ohm_m2": 24.8}, "structure": {"cell": {"a": 4.322, "c": 10.211}, "sites": [["La", "2g", 0, 0.5, 0.2554], ["Pd", "1a", 0, 0, 0], ["Pd", "1b", 0.5, 0.5, 0], ["Pd", "2g", 0, 0.5, 0.6498], ["Au", "1c", 0.5, 0.5, 0.5], ["Si", "1d", 0, 0, 0.5], ["Si", "2g", 0, 0.5, 0.8819]], "relaxed_in": "r²SCAN", "starting_structure": "a calculated one from the Alexandria database"}, "ground_state": {"method": "r²SCAN", "program": "dft", "energy_above_hull_meV_per_atom": 71, "magnetic_order": "none"}, "notes_on_the_results": {"notes": ["The plasma frequency is 4.87 eV in the ab plane and 3.18 along c, with a root mean square of 4.38. On their own k-mesh, these sums have 0.55 states per eV and atom at the Fermi level.", "The resistivity times λ is 11.5 × 10⁻¹⁶ Ω m² in the ab plane and 24.8 along c, with a harmonic mean of 14.0."]}, "run_times": {"this_property": ["r²SCAN single point with band energies (10 atoms, 256 k-points, bands at 50 k-points): 28 s on 4 vCPUs (Intel Xeon).", "r²SCAN single point with band energies, 4 runs (10 atoms, 256 k-points): from 10 s (bands at 276 k-points) to 25 s (bands at 320 k-points) on 16 vCPUs (AMD EPYC), summing to 73 s.", "BoltzTraP2, band interpolation and Boltzmann transport, 3 runs (10 atoms, 7 bands): from 4 s (276 irreducible k-points) to 5 s (126 irreducible k-points) on 4 vCPUs (AMD EPYC), summing to 14 s.", "Together these used 22 vCPU-minutes."]}}